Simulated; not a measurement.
{"formula": "Sb2S3", "space_group": "C2/m", "property": "point defect", "of": {"defect": "Mg on Sb's site", "site": ["Sb", "4i", 0.2461, 0, 0.6832]}, "method": {"name": "DD-RSH-CAM supercell at one k-point, with the atoms held where r²SCAN+rVV10 left them after a search in PBEsol, and corrected for its size", "program": "VASP 6.6.1, with our DFT code for the band gap and the permittivities, and pydefect 0.10.1 for the correction", "known_error": "Four deep acceptors' levels were 0.4 to 1.2 eV deeper than measured."}, "notes": ["This Mg has no valence electron left to give once the defect's charge is −1, so at +1 the further holes are on the host's atoms. Only the nearest neighbours are listed, so longer bonds may be left out.", "The remaining notes are on the crystal's structure and ground state.", "The gap in r²SCAN+rVV10 is typically 20 to 30% too narrow, by our tests."], "caution": "Some of these results are doubtful; see the notes after them.", "structure": {"cell": {"a": 14.374, "b": 3.793, "c": 9.482, "beta": 97.82}, "sites": [["Sb", "4i", 0.0068, 0, 0.2928], ["Sb", "4i", 0.2461, 0, 0.6832], ["S", "4i", 0.1509, 0, 0.1715], ["S", "4i", 0.3533, 0, 0.5034], ["S", "4i", 0.4301, 0, 0.1468]], "relaxed_in": "r²SCAN+rVV10", "starting_structure": "a guess, made by putting other elements into another crystal's structure, and relaxing or resizing it with learned potentials"}, "values": {"host_band_gap_eV": 1.84, "stable_charges": [1, -1], "further_charges_may_be_stable": true, "transition_levels": [{"charges": "+1/-1", "above_valence_band_eV": 0.21, "below_conduction_band_eV": 1.63}]}, "ground_state": {"method": "r²SCAN+rVV10", "program": "our DFT code", "energy_above_hull_meV_per_atom": 41, "magnetic_order": "none"}, "notes_on_the_results": {"notes": ["Charges from +1 to −1 were calculated, in a supercell of 50 atoms whose images lie 9.5 Å apart. There, at one mean-value k-point, away from Γ, VASP relaxed nine defect structures with PBEsol, and then, with r²SCAN+rVV10, the best at each charge that the defect held. A relaxation stops, often at its first step in the second functional, once it is predicted to gain under 4 meV more in the first or 8 meV in the second, and that gain is counted. One that runs out of steps may have up to 50 meV left. The size correction (after Kumagai and Oba) uses a static permittivity of 7 to 92 by axis. Of two sites it is on the one that is lowest at a charge of −1, by 0.22 eV in PBEsol. Its other charges were started only there, and on another site its levels may differ.", "VASP then ran DD-RSH-CAM on three of the defect's structures and on the perfect cell, with the atoms held. Those are the states that were stable in r²SCAN or might become so, and the hybrid hasn't tested any other charge. The valence-band top is the perfect cell's highest level, moved by r²SCAN's step from its k-point to the true top, and the gap of 1.8 eV is DD-RSH-CAM's by our DFT code. These values leave out spin–orbit coupling, which narrows the ground state's gap by 0.04 eV. DD-RSH-CAM's share of exact exchange falls from 100% at short range to 11% at long range, which is the inverse of the crystal's electronic permittivity, and is half way between at 0.4 Å.", "As the Fermi level rises through the gap, the defect's charge goes from +1 to −1. (+1/−1) lies 0.21 eV above the valence-band top and 1.63 eV below the conduction-band bottom. It takes more than one electron at once (negative U), and there the charge 0 lies 0.19 eV higher by a hydrogen-like estimate.", "Counting from the valence-band top, the study from r²SCAN+rVV10's energies, in HSE06's gap of 1.8 eV, has (0/−1) shallow, about 0.017 eV from the valence-band top by a hydrogen-like model.", "At a charge of −1, it has 5 S at 2.43 to 2.61 Å, where Sb had 5 S at 2.45 to 2.84 Å, and lies 0.4 Å off the site. At a charge of +1, it has 6 S at 2.46 to 2.94 Å, where Sb had 5 S at 2.45 to 2.84 Å, and lies 0.5 Å off the site, and 2 S atoms have moved 0.7 to 0.9 Å off their sites, and two S have formed a bond of 2.08 Å.", "In DD-RSH-CAM some of the charge is in a band at a charge of 0, so that state is left out.", "These further numbers aren't settled. A state at a charge of 0 isn't counted, since some of the charge is in a band. If it is counted, then by DD-RSH-CAM's own states, at +1, 0 and −1, (+1/0) lies 0.16 eV above the valence-band top, and (0/−1) lies 0.25 eV above the valence-band top. The energy of so spread a hole depends on the cell. At its one k-point, the perfect crystal's highest filled level lies 0.04 eV below the valence-band top, and the hole gains up to 0.18 eV by exchange with itself.", "A charge of 0 came out stable in r²SCAN, and here its energy is only an estimate, so the level that skips it may be false.", "The remaining notes are on the crystal's structure and ground state.", "Started from a learned potential's guess instead, DFT relaxes the crystal into another form, with space group C2/m and 24.91 Å³ per atom, which is 13 meV per atom lower.", "The crystal lies 41 meV per atom above another structure of this formula, one from the Materials Project in space group Pnma."]}, "run_times": {"this_property": ["Our DFT code, r²SCAN DFPT permittivity and Born charges with their ground state (10 atoms, 108 k-points, further k-points of its own for the field's response): 33 s on 16 vCPUs (AMD EPYC).", "Our DFT code, RPA@r²SCAN dielectric matrix at one q-point with its ground state (10 atoms, 3 k-points, 1,068 empty bands, 150 eV screening cutoff): 24 s on 16 vCPUs (AMD EPYC).", "Our DFT code, DD-RSH-CAM single point (10 atoms, 60 k-points): 69 s on 16 vCPUs (AMD EPYC).", "Our DFT code, DD-RSH-CAM's screened stand-in single point with band energies (10 atoms, 60 k-points, bands at 6 k-points): 2.9 min on 16 vCPUs (AMD EPYC).", "Our DFT code, r²SCAN single point, 2 runs (10 atoms): 8 s (40 k-points) and 14 s (144 k-points) on 4 vCPUs (AMD EPYC).", "Our DFT code, r²SCAN single point with band energies (10 atoms, 40 k-points, bands at 98 k-points): 8 s on 16 vCPUs (AMD EPYC).", "Our DFT code, r²SCAN single point with band energies, 4 runs (10 atoms): from 8 s (40 k-points, bands at 10 k-points) to 21 s (80 k-points, bands at 4 k-points) on 4 vCPUs (AMD EPYC), summing to 55 s.", "Our DFT code, HSE06 single point with band energies (10 atoms, 60 k-points, bands at 6 k-points): 2.8 min on 16 vCPUs (AMD EPYC).", "Our DFT code, r²SCAN DFPT Γ-point phonons, permittivity and Born charges with their ground state (10 atoms, 108 k-points, further k-points of its own for the field's response): 50 s on 16 vCPUs (AMD EPYC).", "Our DFT code, r²SCAN DFPT Γ-point phonons with their ground state (10 atoms, 432 k-points): 79 s on 16 vCPUs (AMD EPYC).", "pydefect, finite-size charge corrections, 10 runs: 2 to 3 s each on 4 vCPUs (AMD EPYC), summing to 29 s.", "Its runs, timed or not, include those on the perfect crystal, and the semilocal search for the defect's structures."]}}